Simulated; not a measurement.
{"what": "One Ar atom of 15 eV hits chlorinated monoclinic HfO₂(-111), with 2.3 terminal Cl and 6.9 bridging Cl per nm², along the normal, as an ion from a plasma would", "aimed_at": "point 1 of an evenly scattered sequence", "series": "Other records change one of the energy, the projectile, the angle, the aim and the surface.", "method": "Born–Oppenheimer dynamics on r²SCAN forces from plane-wave PAW DFT in VASP, at a cutoff of 400 eV, with the PAW files Cl_h, Hf_sv_GW, O_GW_new and Ar_GW, the Γ point, Gaussian smearing of 0.08 eV and no dipole correction. Our script moved the atoms by velocity Verlet, with a varying time step. The slab was relaxed in r²SCAN, to forces of 0.04 eV/Å, and starts at rest, with no thermal or zero-point motion. The Ar arrives as a neutral atom with 15 eV far from the surface, and stands for an ion that has been neutralised on its way in. The atoms at the slab's back are on weak springs, with friction and a mass of at least 16 daltons, so that they take up the shock as a deep solid would. Atoms over 6.5 Å to the side of the first contact have a weaker friction, which takes up what would have spread sideways, unless the projectile has touched them or they're off their sites. Spin-polarised states are tried as atoms come loose. They're also tried every 70 steps while a bond is broken. From 196 fs on, up to 32 more trials come every four steps while a recoil of B, C, N, O, S, Se, Mo or W that has been torn from its bonds has no moment, or has come back with a high spin (when a lower one is tried), and up to 20 of them every ten steps while a bond is broken and there's no spin. A torn recoil counts as loose. If a trial's state is lower, and the atom or group that gains the moment is loose, that gets the difference back as motion, having been pulled back by too high a state. Otherwise the difference is lost. Whatever comes clear of the slab is taken out of the cell, and its energy is corrected for the rest of its way by calculating it and the slab apart. The run ends 60 fs after the last atom had 1 eV or was on its way out, or at a limit of time or steps. It goes on for up to 510 fs after the hardest collision while a halogen, or a projectile heavier than He, is driven in and most of the energy is potential, since it may then rebound. This one first stopped at 286 fs, and was continued in case a displaced atom had been slow only at its turning point. If a bond has changed, an atom other than H is over 2 Å from its place, or the slab has gained or lost an atom, it's then relaxed with its back held, which is a sudden quench.", "surface": "The slab was cut from the bulk crystal, with 3 trilayers, of which the lowest is held. Some of the top layer's O were each exchanged for two Cl, at places that were sought with the learned potential PET-MAD and ranked in r²SCAN+rVV10. Its back has the same ending, which is held too. Its Cl are crowded, as close as about 3 Å, so taking one off also releases strain. For this impact it was repeated sideways, to 2 times the area. The cell is Hf₇₂Cl₄₈O₁₂₀, over 262 Å², and 11.3 Å thick. Here only 84 atoms count as its back, and the rest are free.", "known_errors": "This is one trajectory, and no yield or mean. The first collision changes smoothly with the aim and the energy, but what leaves and what damage stays can change wholly with a shift of a few tenths of an Å, as a real surface's vibrations would bring. The surface is undamaged, where one under a plasma is soon disordered. The electrons stay in their ground state, so an ion's neutralisation energy and any heating of the electrons are left out. Along the part of its path that lies no more than 1 Å outside the slab, Lindhard and Scharff's formula puts the projectile's loss to them at 1.1 eV (8% of its energy), which is only a rough guide for so slow an atom, and ignores the slab's gap, which should lessen it. The usual cells' sizes and frictions were tested with the learned potential NEP89 and a ZBL repulsion, on 780 impacts of Ar at 25 to 75 eV on 13 surfaces, against cells of about 800 to 1,500 atoms, which for the amorphous ones were wider but no deeper. The projectile's fate was the same in 97%, and the energy that it kept differed by a mean 0.4% of the impact's. Where either cell lost an atom off its top, both lost as many in about 70%. The counts of broken bonds differed by 28% of their mean. This sort of impact hasn't been checked against measurements.", "doubts": ["Some of these results are doubtful; see the notes after them."], "depths": "Depths count down from the host's top, which is the highest atom of its own elements in the slab at rest, outside any loose molecule, and are negative above that. Bonds are judged by distance.", "first_atoms_near_the_line_of_flight_in_r²SCAN": [{"atom": "Cl", "depth_Å": -2.14, "off_the_line_by_Å": 1.86, "bonded_to": "1 Hf", "its_shortest_bond_Å": 2.42, "Bader_charge_e": -0.66}, {"atom": "Hf", "depth_Å": 0.15, "off_the_line_by_Å": 1.34, "bonded_to": "2 Cl and 5 O", "its_shortest_bond_Å": 1.98, "Bader_charge_e": 2.58}, {"atom": "O", "depth_Å": 0.63, "off_the_line_by_Å": 0.94, "bonded_to": "3 Hf", "its_shortest_bond_Å": 2.07, "Bader_charge_e": -1.31}, {"atom": "O", "depth_Å": 0.34, "off_the_line_by_Å": 1.9, "bonded_to": "3 Hf", "its_shortest_bond_Å": 1.98, "Bader_charge_e": -1.23}], "outcome_in_r²SCAN": "The Ar is reflected, and keeps 2.99 eV (19.9% of its energy). Nothing else leaves within 577 fs. No bond is left broken or new.", "the_trajectory_in_r²SCAN": {"fs": 577, "steps": 207, "the_projectile's_greatest_depth_Å": -1.11, "its_closest_approaches_Å": {"Cl": 2.18, "Hf": 2.31, "O": 2.08}, "what_came_clear": [{"what": "Ar", "through": "the top", "clear_after_fs": 226, "kinetic_energy_far_away_eV": 2.99, "degrees_from_the_normal": 16, "turned_by_degrees": 164, "cost_of_the_rest_of_its_way_when_taken_out_eV": 0.02}], "greatest_kinetic_energy_of_one_of_the_slab's_atoms_eV": {"O": {"in_the_trajectory": 1.25, "from_a_head-on_collision_of_two_free_atoms": 12.25}, "Hf": {"in_the_trajectory": 0.64, "from_a_head-on_collision_of_two_free_atoms": 8.97}, "Cl": {"in_the_trajectory": 2.48, "from_a_head-on_collision_of_two_free_atoms": 14.95}}, "where_the_energy_is_at_the_end_eV": {"the_motion_of_all_that_left": 2.99, "the_motion_of_all_that_stayed": 3.22, "potential_energy": 4.43, "taken_up_by_friction": 5.08, "lost_by_the_total's_error": -0.73}, "some_steps": {"columns": ["fs", "the projectile's depth, Å", "its kinetic energy, eV", "its nearest atom, Å", "the slab's kinetic energy, eV", "the potential energy, eV"], "rows": [[1.3, -5.34, 15.01, "Cl 3.69", 0.0, -0.01], [8.9, -4.69, 14.95, "Cl 3.15", 0.0, 0.05], [16.6, -4.04, 14.5, "Cl 2.67", 0.01, 0.5], [24.3, -3.41, 12.87, "Cl 2.31", 0.16, 2.0], [32.4, -2.81, 10.27, "Cl 2.24", 1.04, 3.73], [43.4, -2.13, 7.29, "Cl 2.18", 3.35, 4.39], [56.4, -1.52, 4.19, "O 2.21", 4.99, 5.85], [64.0, -1.27, 1.69, "O 2.08", 5.07, 8.28], [123.9, -1.71, 1.21, "O 2.65", 5.56, 8.19], [162.9, -2.86, 2.8, "Cl 2.99", 5.12, 6.82], [180.9, -3.51, 2.98, "Cl 3.43", 4.94, 6.69], [216.9, -4.83, 3.01, "Cl 3.94", 5.33, 5.94], [258.9, null, null, null, 4.27, 6.64], [552.9, null, null, null, 3.62, 4.25]]}}, "the_hardest_collision": {"about": "The step with the greatest force on the projectile, before anything had left. Its potential energy counts from the slab at rest and the projectile far away, and is a single point in each method on r²SCAN's structures.", "fs": 64.0, "depth_Å": -1.27, "nearest_atom": "O", "distance_Å": 2.08, "r²SCAN_force_eV_per_Å": 10.1, "the_projectile's_kinetic_energy_eV": 1.69, "potential_energy_eV": {"r²SCAN": 8.29, "r²SCAN+rVV10": 8.0, "PBEsol": 7.38, "RPBE": 9.22}, "the_methods'_spread": "1.84 eV, which is 12% of the impact's energy", "potential_energy_in_tests_eV": {"r²SCAN with more k-points": 8.28}}, "starting_structure": {"about": "36 atoms at and beneath the first contact, relaxed in r²SCAN. All places are in Cartesian Å, with x and y from the aim, and z from the host's top. The line of flight crosses x = y = 0 at z = 4.13.", "cell": [[6.925, 11.033, 0.0], [-16.815, 11.033, 0.0], [0.0, 0.0, 25.3]], "r²SCAN_gap_on_these_k-points_eV": 3.57, "atoms": ["Cl -1.80 -0.44 2.14", "Cl 2.99 -0.87 1.66", "Cl -2.60 2.81 1.66", "Cl 1.00 1.75 1.45", "Cl 1.04 4.72 1.11", "Cl 0.38 -2.64 1.10", "O -2.16 -2.49 0.00", "O 4.12 1.19 -0.01", "Hf 4.92 -0.67 -0.01", "O -1.50 4.87 -0.01", "Hf -0.69 3.01 -0.02", "Hf -1.35 -4.35 -0.02", "Hf -1.11 -0.75 -0.15", "O -1.48 1.19 -0.34", "O 4.11 -2.49 -0.34", "Hf 2.13 -2.08 -0.59", "Hf -3.47 1.59 -0.59", "O 0.87 -0.36 -0.63", "Hf 2.21 1.25 -0.75", "Hf -4.06 -2.43 -0.75", "O -3.22 -0.44 -1.00", "O 3.04 3.24 -1.00", "O 2.36 -4.10 -1.01", "O 3.25 -0.52 -1.42", "O -2.35 3.16 -1.42", "O 0.54 2.48 -1.53", "O -1.10 -1.27 -2.28", "O -3.98 1.46 -2.64", "O 1.62 -2.20 -2.65", "O 2.40 1.38 -2.88", "Hf -2.78 -0.38 -3.18", "O -1.55 1.26 -3.35", "Hf 2.92 -0.64 -3.51", "Hf 0.38 1.88 -3.56", "Hf -0.18 -2.08 -3.90", "O 0.89 -0.15 -4.20"]}, "notes_on_the_results": {"doubts": ["The total energy rose by up to 0.73 eV (5% of the impact's energy)."]}, "run_times": ["r²SCAN relaxation in VASP, 2 runs (240 atoms): 2,219 to 4,920 s each on 32 vCPUs (AMD EPYC).", "single points of a free atom or molecule in VASP, in several spin states (r²SCAN) (1 atoms): 32 s on 16 vCPUs (AMD EPYC).", "a leg of a r²SCAN trajectory in VASP, 12 runs (241 atoms): 5,354 to 7,720 s each on 32 vCPUs (AMD EPYC, Intel Xeon).", "r²SCAN relaxation in VASP, after an impact (240 atoms): 5,271 s on 32 vCPUs (AMD EPYC).", "single points in VASP (r²SCAN, r²SCAN+rVV10, PBEsol, RPBE), 2 runs (240 to 241 atoms): 1,125 to 1,848 s each on 32 vCPUs (AMD EPYC).", "single points of a free atom or molecule in VASP, in several spin states (r²SCAN, r²SCAN+rVV10, PBEsol, RPBE) (1 atoms): 54 s on 16 vCPUs (AMD EPYC).", "r²SCAN single point in VASP, with Bader's charges by critic2 (240 atoms): 715 s on 32 vCPUs (AMD EPYC).", "single point in VASP (r²SCAN), 2 runs (240 to 241 atoms): 2,981 to 3,149 s each on 32 vCPUs (AMD EPYC)."]}